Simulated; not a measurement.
{"material": "amorphous SiO₂/largely crystalline HfO₂ with an oxide layer of 75% Al and 25% Hg", "family": "dipole layers between amorphous silica and largely crystalline hafnia", "design": {"dopant": "Al", "codopant": "Hg", "share": 25}, "added_cations_1e14_per_cm2": {"Al": 5.44, "Hg": 1.81}, "method": "Learned potentials made this structure. NEP89 quenched the two films, and PET-MAD relaxed them, and then, with every mass set to 25 u, melted the middle of the stack at 5000 K, held it at 3200 K for 4.5 ps, cooled it to 1400 K in 9 ps and then to 100 K, and relaxed it. r²SCAN at 500 eV (PAW, Γ point, dipole correction) then relaxed it for up to 12 steps, towards 0.12 eV/Å. Atoms tagged 0 stayed where the potentials put them, and those tagged 2 moved as one body. The undoped stacks' and crystalline oxides' values were calculated beforehand in the DFT code, with the same PAW files. A threshold shift is the vacuum step of a blank, which is the same stack with a layer of HfO₂, less this stack's.", "check_against_measurements": "This method missed its check: for six elements, differences between mean shifts were 0.32 V off, where 0.25 was allowed and predicting no change gives 0.44. That supports a large change's direction, and not its size. The other quantities are unchecked. Measured with Al alone, in other stacks: +40 mV for each 10¹⁴/cm² (Suarez-Segovia et al., IEEE Electron Device Letters), and +0.12 V for 0.56 nm of its oxide (Zheng et al., IEEE Transactions on Electron Devices, 2022). No measured shift was compared for Hg.", "limits": "There is no silicon channel, gate metal or fixed charge, and the layer was put at the interface by hand. The potentials have no explicit long-range electrostatics. PET-MAD's energies favour large dipoles more than r²SCAN's do, so it probably exaggerates differences between layers. The slab's free faces can set its gap. The melt's height is fixed by an assumed volume for each oxide, which the added thickness mostly repeats.", "note": "This is one small glass. Its step scatters from glass to glass by 0.6 to 1.2 V, depending on the layer, so only the mean of many is a prediction. A state's shares are as the DFT code divides it among the atoms, and another division would give other shares.", "zero_of_the_shifts": "The blank only adds HfO₂ to HfO₂, which should shift nothing, yet its vacuum step lies 0.26 ± 0.05 V from that of the stack with no layer, for an unknown cause. So the zero of these shifts is unsure by about that much, and those from the blank were mostly more negative than the measured ones.", "threshold_shift_of_all_cells_V": {"mean": -0.363, "standard_error": 0.088, "cells": 101, "mean_from_the_stack_with_no_layer": -0.082}, "r2SCAN": {"vacuum_step_hafnia_less_silica_eV": -1.557, "slab_gap_eV": 1.529, "highest_filled_state_shares": {"O": 0.95, "Si": 0.03, "Hf": 0.01, "Al": 0.01, "Hg": 0.0}, "lowest_empty_state_shares": {"O": 0.44, "Si": 0.0, "Hf": 0.06, "Al": 0.0, "Hg": 0.5}, "threshold_shift_V": 0.559, "largest_force_left_eV_per_angstrom": 0.098, "dopants": {"Al": {"effective_coordination_number": 3.98, "oxygen_bond_angstrom": 1.777, "share_of_its_oxygens_on_Si": 0.5, "share_of_its_oxygens_on_Hf": 0.59}, "Hg": {"effective_coordination_number": 2.46, "oxygen_bond_angstrom": 2.142, "share_of_its_oxygens_on_Si": 0.17, "share_of_its_oxygens_on_Hf": 0.83}}, "Si_O_Si_bridges": 43, "oxygens_on_one_Si": 12, "O_O_bonds": 0}, "structure_from_the_learned_potentials": {"cell_angstrom": [10.5, 10.5, 29.0], "elements": "O O Si Si Si Si O Si O O O Si O O O O O O O O Si Si Si Si O O O O O O O Si O O O O O O Si O Si O O O Si Si Si Si O O Si Si Si O O O Si O O O O O O Si Si Si O O O O O O Hf O O O Hf O Hf O O Hf Hf O Hf O O O O Hf O Hf Hf O O O O O O O O O O O O O O O O Hf O O Hf Hf O Hf O O O O Hf Hf Hf O Hf Hf Hf Hf O O O O O O Hf O O O O Hf Hf O O Hf O O O Al O Al O Hg O O Hg Al Al O O O Al Al O", "tags": "0100001111100111010100100100001000100110110110111110111110110001001100001121112222212221222111221122212121111112122221121212122112112221121121211111111111111111111", "positions_angstrom": [[1.488, 1.186, 7.13], [3.921, 1.515, 10.125], [5.208, 3.607, 6.474], [2.001, 6.512, 8.695], [0.108, 1.765, 7.825], [2.524, 10.424, 6.904], [10.451, 1.216, 12.053], [7.715, 1.685, 11.933], [3.995, 2.926, 12.068], [6.588, 7.199, 13.078], [6.209, 0.632, 15.045], [10.142, 4.735, 8.125], [2.964, 9.984, 8.423], [7.573, 8.572, 11.011], [4.465, 9.411, 10.306], [6.2, 2.266, 12.198], [0.076, 7.246, 5.331], [9.994, 4.877, 11.362], [6.92, 10.474, 6.343], [7.79, 6.002, 11.09], [5.449, 0.636, 6.677], [6.545, 5.991, 6.616], [5.31, 3.778, 11.552], [3.738, 6.014, 6.339], [5.057, 3.62, 8.091], [6.728, 3.942, 10.281], [7.717, 6.801, 5.86], [5.443, 2.107, 5.997], [2.614, 6.814, 5.507], [1.752, 9.341, 5.972], [2.635, 7.248, 10.022], [5.653, 4.68, 9.154], [9.348, 0.839, 7.315], [1.266, 7.563, 7.699], [1.462, 9.432, 13.495], [9.539, 5.99, 7.304], [3.376, 6.123, 7.924], [5.338, 7.125, 10.746], [8.417, 4.534, 10.693], [9.103, 8.836, 6.446], [6.798, 7.23, 11.466], [0.001, 1.619, 9.422], [10.342, 3.314, 7.344], [9.897, 9.723, 10.339], [6.239, 5.804, 13.885], [9.23, 7.217, 6.26], [2.753, 1.916, 11.254], [7.838, 0.964, 14.937], [4.537, 4.661, 10.333], [8.969, 4.375, 9.179], [0.34, 0.526, 10.586], [4.172, 0.146, 9.302], [3.919, 7.953, 10.804], [8.644, 3.017, 11.566], [3.033, 7.77, 14.876], [3.451, 8.093, 12.335], [2.971, 8.897, 13.661], [7.96, 9.428, 8.54], [1.909, 0.372, 10.757], [7.732, 0.656, 10.68], [6.523, 4.466, 6.048], [3.907, 4.44, 5.911], [3.986, 0.092, 6.157], [8.266, 9.711, 10.121], [1.427, 7.761, 6.082], [8.323, 10.082, 7.113], [5.233, 6.046, 15.114], [5.66, 4.802, 12.744], [5.176, 6.732, 6.149], [1.083, 5.178, 8.735], [6.45, 5.825, 8.267], [5.37, 0.556, 8.296], [7.44, 1.408, 19.503], [2.1, 0.188, 19.997], [7.486, 4.308, 21.847], [5.672, 0.557, 20.066], [3.646, 3.476, 16.618], [1.008, 8.897, 16.501], [7.486, 8.089, 23.226], [0.491, 6.842, 21.644], [3.986, 4.313, 21.856], [5.737, 5.424, 22.13], [3.984, 8.092, 23.232], [7.934, 2.454, 15.522], [5.736, 0.18, 22.139], [0.486, 4.312, 21.856], [9.236, 1.543, 23.619], [2.426, 7.924, 19.49], [2.235, 1.548, 23.626], [3.986, 2.844, 23.25], [5.736, 1.545, 23.616], [3.799, 6.356, 19.241], [0.661, 6.816, 19.618], [10.443, 8.561, 19.083], [2.236, 9.24, 23.663], [2.236, 3.992, 23.669], [5.68, 5.793, 19.89], [2.024, 2.48, 16.74], [9.232, 3.988, 23.668], [0.489, 9.566, 21.846], [3.978, 1.594, 21.663], [4.507, 4.765, 17.96], [2.235, 6.797, 23.61], [2.234, 5.44, 19.983], [7.485, 1.59, 21.661], [9.389, 5.718, 19.927], [8.832, 10.417, 15.651], [0.108, 6.88, 14.709], [2.313, 2.639, 19.42], [9.354, 4.717, 18.195], [6.8, 3.201, 19.284], [3.974, 6.842, 21.646], [1.825, 9.442, 18.307], [0.488, 8.09, 23.231], [5.738, 9.236, 23.658], [2.236, 0.186, 22.144], [7.486, 9.563, 21.84], [0.412, 6.035, 17.74], [2.135, 4.832, 15.708], [3.984, 9.567, 21.846], [4.601, 1.472, 13.585], [0.486, 2.843, 23.251], [3.813, 1.327, 19.399], [9.237, 6.793, 23.598], [0.565, 1.682, 19.491], [9.236, 5.424, 22.13], [2.236, 5.43, 22.135], [5.487, 0.001, 16.884], [7.121, 0.215, 17.917], [5.739, 3.99, 23.669], [2.62, 1.354, 12.882], [3.324, 6.978, 17.294], [5.734, 6.796, 23.597], [0.488, 1.595, 21.664], [7.486, 2.841, 23.247], [7.476, 4.864, 17.367], [9.224, 0.518, 20.059], [9.235, 9.233, 23.656], [0.592, 1.131, 14.982], [1.467, 6.801, 16.029], [9.238, 0.18, 22.139], [5.456, 8.614, 16.526], [7.484, 6.836, 21.642], [0.771, 3.26, 15.404], [9.719, 4.218, 16.213], [4.387, 2.767, 14.952], [0.486, 0.507, 17.829], [0.124, 3.183, 11.851], [4.691, 1.987, 17.665], [6.145, 4.628, 18.618], [1.623, 3.016, 10.96], [10.201, 6.031, 13.005], [0.456, 3.484, 13.522], [9.64, 2.943, 18.884], [8.342, 8.608, 19.658], [0.007, 10.412, 16.174], [7.998, 4.143, 15.733], [8.108, 0.962, 13.312], [4.028, 10.076, 14.061], [7.612, 5.153, 14.422], [4.446, 7.359, 15.939], [1.079, 0.616, 13.371], [3.66, 10.23, 17.992]]}, "structure_after_r2SCAN": {"cell_angstrom": [10.5, 10.5, 29.0], "elements": "O O Si Si Si Si O Si O O O Si O O O O O O O O Si Si Si Si O O O O O O O Si O O O O O O Si O Si O O O Si Si Si Si O O Si Si Si O O O Si O O O O O O Si Si Si O O O O O O Hf O O O Hf O Hf O O Hf Hf O Hf O O O O Hf O Hf Hf O O O O O O O O O O O O O O O O Hf O O Hf Hf O Hf O O O O Hf Hf Hf O Hf Hf Hf Hf O O O O O O Hf O O O O Hf Hf O O Hf O O O Al O Al O Hg O O Hg Al Al O O O Al Al O", "tags": "0100001111100111010100100100001000100110110110111110111110110001001100001121112222212221222111221122212121111112122221121212122112112221121121211111111111111111111", "positions_angstrom": [[1.488, 1.186, 7.13], [3.918, 1.513, 10.133], [5.208, 3.607, 6.474], [2.001, 6.512, 8.695], [0.108, 1.765, 7.825], [2.524, 10.424, 6.904], [10.446, 1.269, 12.049], [7.714, 1.72, 11.92], [3.993, 2.958, 12.051], [6.578, 7.244, 13.064], [6.19, 0.688, 15.028], [10.142, 4.735, 8.125], [2.964, 9.984, 8.423], [7.564, 8.604, 11.01], [4.469, 9.419, 10.307], [6.197, 2.3, 12.189], [0.076, 7.246, 5.331], [9.988, 4.915, 11.35], [6.92, 10.474, 6.343], [7.78, 6.029, 11.086], [5.449, 0.636, 6.677], [6.545, 5.991, 6.616], [5.313, 3.816, 11.552], [3.738, 6.014, 6.339], [5.057, 3.62, 8.091], [6.728, 3.964, 10.287], [7.717, 6.801, 5.86], [5.443, 2.107, 5.997], [2.614, 6.814, 5.507], [1.752, 9.341, 5.972], [2.634, 7.255, 10.018], [5.653, 4.68, 9.154], [9.348, 0.839, 7.315], [1.266, 7.563, 7.699], [1.453, 9.487, 13.486], [9.539, 5.99, 7.304], [3.376, 6.123, 7.924], [5.332, 7.139, 10.744], [8.416, 4.565, 10.687], [9.103, 8.836, 6.446], [6.79, 7.261, 11.454], [-0.0, 1.632, 9.422], [10.342, 3.314, 7.344], [9.889, 9.753, 10.355], [6.24, 5.858, 13.876], [9.23, 7.217, 6.26], [2.748, 1.944, 11.247], [7.81, 1.041, 14.923], [4.54, 4.688, 10.332], [8.965, 4.383, 9.178], [0.336, 0.554, 10.593], [4.172, 0.146, 9.302], [3.913, 7.962, 10.797], [8.639, 3.055, 11.565], [3.023, 7.835, 14.858], [3.429, 8.113, 12.322], [2.962, 8.948, 13.631], [7.96, 9.428, 8.54], [1.902, 0.394, 10.772], [7.729, 0.687, 10.672], [6.523, 4.466, 6.048], [3.907, 4.44, 5.911], [3.986, 0.092, 6.157], [8.263, 9.736, 10.116], [1.427, 7.761, 6.082], [8.323, 10.082, 7.113], [5.233, 6.114, 15.108], [5.655, 4.83, 12.759], [5.176, 6.732, 6.149], [1.083, 5.178, 8.735], [6.45, 5.825, 8.267], [5.37, 0.556, 8.296], [7.416, 1.572, 19.474], [2.078, 0.331, 19.966], [7.466, 4.496, 21.821], [5.657, 0.719, 20.053], [3.654, 3.578, 16.564], [0.997, 9.01, 16.487], [7.466, 8.277, 23.2], [0.471, 7.03, 21.619], [3.966, 4.502, 21.831], [5.717, 5.613, 22.104], [3.964, 8.28, 23.206], [7.861, 2.538, 15.499], [5.716, 0.368, 22.113], [0.466, 4.501, 21.83], [9.216, 1.731, 23.593], [2.375, 8.059, 19.435], [2.215, 1.736, 23.6], [3.966, 3.032, 23.224], [5.716, 1.733, 23.59], [3.778, 6.491, 19.2], [0.631, 6.934, 19.58], [10.378, 8.677, 19.033], [2.216, 9.428, 23.637], [2.216, 4.18, 23.643], [5.67, 5.965, 19.85], [2.07, 2.53, 16.649], [9.212, 4.176, 23.642], [0.469, 9.755, 21.82], [3.958, 1.783, 21.637], [4.474, 4.879, 17.953], [2.214, 6.986, 23.584], [2.212, 5.594, 19.96], [7.464, 1.778, 21.635], [9.357, 5.853, 19.906], [8.796, 10.512, 15.674], [0.09, 6.929, 14.696], [2.288, 2.772, 19.347], [9.311, 4.834, 18.181], [6.768, 3.362, 19.277], [3.954, 7.031, 21.62], [1.829, 9.586, 18.269], [0.468, 8.278, 23.205], [5.718, 9.424, 23.632], [2.216, 0.374, 22.118], [7.466, 9.751, 21.814], [0.372, 6.138, 17.714], [2.12, 4.924, 15.703], [3.964, 9.755, 21.82], [4.593, 1.526, 13.56], [0.466, 3.031, 23.225], [3.801, 1.475, 19.364], [9.217, 6.981, 23.572], [0.552, 1.816, 19.463], [9.216, 5.612, 22.104], [2.216, 5.618, 22.109], [5.478, 0.1, 16.874], [7.092, 0.311, 17.935], [5.719, 4.178, 23.643], [2.602, 1.415, 12.89], [3.302, 7.088, 17.265], [5.714, 6.984, 23.571], [0.468, 1.783, 21.638], [7.466, 3.029, 23.221], [7.449, 4.983, 17.335], [9.188, 0.636, 20.033], [9.215, 9.421, 23.63], [0.557, 1.209, 14.961], [1.447, 6.894, 16.011], [9.218, 0.368, 22.113], [5.427, 8.711, 16.523], [7.464, 7.025, 21.616], [0.776, 3.348, 15.377], [9.706, 4.24, 16.231], [4.405, 2.84, 14.917], [0.46, 0.638, 17.803], [0.13, 3.227, 11.831], [4.703, 2.109, 17.647], [6.118, 4.778, 18.59], [1.625, 3.05, 10.944], [10.209, 6.062, 12.993], [0.459, 3.56, 13.501], [9.601, 3.068, 18.906], [8.399, 8.802, 19.767], [-0.023, 10.512, 16.164], [7.99, 4.219, 15.724], [8.114, 1.018, 13.309], [4.035, 10.117, 14.01], [7.625, 5.224, 14.406], [4.44, 7.44, 15.914], [1.065, 0.667, 13.368], [3.655, 10.361, 17.975]]}, "run_times": ["melt and quench of 2 cells with the learned potential PET-MAD, 64 runs (163 atoms): 2,232 to 5,127 s each on 4 vCPUs (AMD EPYC, Intel Xeon).", "r²SCAN relaxation, 123 runs (163 atoms): 96 to 1,731 s each on 16 vCPUs (AMD EPYC, Intel Xeon).", "HSE06 single point, 3 runs (163 atoms): 412 to 767 s each on 16 vCPUs (AMD EPYC, Intel Xeon)."]}